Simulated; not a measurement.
{"material": "amorphous Sn₆₄In₁₇Si₁₀W₉ oxide", "nominal_atomic_percent": {"In": 5.66, "O": 66.72, "Si": 3.33, "Sn": 21.3, "W": 3.0}, "how_its_cells_were_made": "The learned potential PET-MAD-S 1.6 cooled 6 melts of about 99 atoms (starting temperature 3100 to 3500 K) at 69 to 77 K/ps, with its pressure corrected to DFT's, to 45% of their starting temperature, and then to 300 K in a few ps. VASP, in r²SCAN+rVV10 without spin, then relaxed each glass's atoms and volume at 0 K. Springs kept the hot anions from pairing. So fast a quench leaves more disorder than a real glass has, and the composition may really crystallise or unmix.", "cell": "Number 1 of 6. One cell's values scatter about the glass's.", "atoms_in_the_cell": {"In": 6, "O": 66, "Si": 3, "Sn": 21, "W": 3}, "structure": {"method": "A learned potential's quench, last relaxed in r²SCAN+rVV10 by our DFT code.", "cubic_cell_side_angstrom": 10.729, "positions_angstrom": {"In": [[3.52, 6.44, 5.33], [9.52, 8.69, 6.51], [7.27, 9.16, 3.5], [9.07, 3.38, 5.22], [2.11, 2.57, 5.66], [4.27, 2.48, 8.49]], "O": [[0.08, 9.15, 4.93], [0.04, 4.37, 5.86], [0.61, 6.59, 7.31], [0.25, 10.39, 7.61], [10.39, 3.3, 0.58], [3.37, 7.02, 7.53], [5.63, 3.45, 7.2], [7.88, 3.43, 9.76], [8.84, 0.71, 0.99], [6.06, 5.24, 9.31], [2.58, 1.69, 7.59], [1.19, 9.75, 2.53], [8.58, 2.81, 7.21], [2.97, 8.31, 0.87], [8.98, 10.65, 3.66], [10.09, 8.89, 0.31], [3.54, 6.04, 3.23], [5.75, 8.03, 2.24], [3.1, 4.16, 9.25], [5.21, 4.12, 3.72], [6.48, 10.18, 0.14], [7.39, 5.42, 1.48], [7.54, 6.29, 3.74], [6.85, 2.62, 1.56], [0.59, 4.85, 9.05], [6.44, 0.24, 2.64], [9.72, 6.17, 0.42], [5.36, 2.47, 10.2], [9.38, 8.32, 8.58], [9.33, 6.65, 5.74], [1.89, 4.28, 1.27], [5.54, 6.62, 4.93], [4.2, 1.82, 5.18], [2.36, 1.74, 10.32], [1.22, 7.35, 9.91], [7.38, 2.11, 4.64], [1.26, 6.49, 4.87], [4.87, 5.0, 1.28], [5.81, 0.76, 7.53], [4.86, 8.98, 7.0], [7.5, 8.28, 5.47], [3.85, 10.35, 2.62], [0.79, 7.31, 2.09], [7.43, 4.7, 5.7], [2.03, 0.54, 4.86], [10.53, 1.66, 5.57], [6.66, 6.45, 7.08], [1.95, 3.61, 3.82], [4.86, 7.96, 9.49], [2.84, 9.53, 8.56], [8.3, 10.53, 6.49], [4.06, 10.72, 0.18], [8.53, 5.78, 8.58], [3.86, 2.16, 1.92], [2.9, 4.58, 6.35], [10.04, 5.29, 2.99], [8.61, 0.52, 9.1], [9.45, 2.8, 3.24], [0.9, 1.52, 2.42], [3.14, 8.56, 4.75], [1.38, 10.28, 0.05], [7.01, 9.08, 8.3], [5.8, 10.17, 5.03], [7.5, 7.77, 10.64], [0.07, 1.99, 9.01], [8.81, 8.04, 2.45]], "Si": [[7.19, 6.53, 5.45], [3.91, 8.43, 8.19], [0.06, 5.97, 5.86]], "Sn": [[1.39, 3.45, 10.21], [1.43, 8.17, 3.8], [0.4, 3.55, 2.49], [8.34, 9.57, 10.21], [3.86, 10.54, 4.56], [0.19, 0.27, 3.99], [3.49, 4.08, 2.53], [6.82, 7.1, 8.93], [9.64, 1.12, 7.38], [10.21, 6.59, 9.18], [5.63, 6.1, 2.92], [6.35, 4.11, 0.23], [1.65, 0.36, 8.87], [7.36, 4.33, 7.85], [4.89, 8.91, 0.63], [8.04, 1.45, 2.78], [5.5, 1.14, 1.03], [5.78, 3.04, 5.25], [2.24, 5.45, 8.01], [9.17, 2.05, 10.33], [2.48, 0.61, 1.47]], "W": [[6.46, 10.05, 6.82], [1.11, 8.45, 0.65], [8.91, 6.32, 2.0]]}}, "density": {"method": "The volume that VASP's r²SCAN+rVV10 gave after the learned potential's quench.", "known_error": "It was 4% from the measured density (root mean square) in 45 oxide glasses and dense films.", "g_per_cm3": 6.55}, "thermal_conductivity": {"method": "Calculated by the harmonic theory of Allen and Feldman, in r²SCAN+rVV10 without spin, by our plane-wave PAW DFT code. That relaxed the cell's atoms again at its volume, to 0.003 eV/Å, and found its force constants by perturbation theory, at 500 eV and Γ. They were interpolated to 4×4×4 wavevectors, with the long-ranged forces of the Born charges. A mode's diffusivity sums its couplings to the others by the heat flux, and we gave that sum's delta function a Gaussian's standard deviation of 1.1 meV, which is four spacings of the lower half of the modes. The modes have Bose–Einstein statistics, and the structure is frozen at every temperature. Anharmonicity, the long free paths of sound waves, any electrons' heat and a film's interfaces are left out.", "known_error": "It usually reads low, and it failed its check on films. For about 55 bulk oxide glasses at room temperature, it gave a median 0.8 of the measured value, and 0.65 to 1.1 for eight in ten. About a quarter of those were measured as diffusivities, which we multiplied by our own heat capacities. For 19 oxide and nitride films the median was 0.8 too, but that range was 0.5 to 1.6, and it predicted the changes between one laboratory's films no better than assuming none. In–Zn and In–Ga–Zn oxides read 0.45 to 0.75, and no oxide of Hf or Zr could be checked. Other temperatures are nearly unchecked, and the cold values can be much lower still, as Si₃N₄'s was at 100 K.", "at_300_k_w_per_m_k": 0.764, "along_x_y_and_z_at_300_k_w_per_m_k": [0.795, 0.737, 0.76], "by_temperature_w_per_m_k": {"100 K": 0.407, "150 K": 0.547, "200 K": 0.645, "250 K": 0.714, "300 K": 0.764, "400 K": 0.826, "500 K": 0.86, "600 K": 0.881}}, "dielectric_response": {"method": "Perturbation theory in r²SCAN+rVV10 by our DFT code, on a shifted 2×2×2 mesh, with the ions' part from the harmonic modes at Γ. One soft mode can dominate that part in a cell.", "known_error": "These weren't themselves checked against measurements. In 356 oxide cells both constants were a median 2% above those of a method in VASP, whose static constant erred by about 25% against measured oxides. That one was 1.6 to 1.8 times too high for five of nine films with much La or Zr, and only 0.4 to 0.6 of the four highest measured constants, those of Nb₂O₅, SrTa₂O₆, LaLuO₃ and a bismuth borate.", "electronic_dielectric_constant": 4.19, "static_dielectric_constant": 15.8, "mean_born_charges_e": {"In": 3.54, "O": -2.1, "Si": 3.78, "Sn": 4.19, "W": 5.95}}, "run_times": ["r²SCAN+rVV10 relaxation, perturbation theory with a field and Allen–Feldman sums in our DFT code (99 atoms): 593 s on 16 vCPUs (AMD EPYC)."]}